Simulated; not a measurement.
{"property": "how strain changes a hop's barrier", "host": "bixbyite Y2O3", "formula": "Y2O3", "defect": "an interstitial Ge", "symbol": "Ge_i", "method": "Plane-wave PAW DFT, in a supercell of 160 sites with one k-point away from Γ, Gaussian smearing of 0.01 eV and no symmetry, at 0 K and without vibrations, dispersion or spin–orbit coupling. The starts are the lowest form and the highest saddle of the lowest path for long-range travel that a search with elastic bands had found in r²SCAN, without strain and with an older build. r²SCAN relaxed the atoms to 0.005 eV/Å without strain, and to 0.01 at each strain of the series. The saddle, to twice those forces, came from a minimum-mode search that tested its curvature and order once but not its ends, and was mostly followed by relaxations across that mode and our own Newton steps along it. HSE06 and PBEsol each moved the atoms again, without strain. Each method has its own lattice and elastic constants, and its cutoff's middle is 570 eV in r²SCAN, 510 eV in HSE06 and 510 eV in PBEsol. Each relaxed cell was searched for lower electronic states. A strained one starts from the unstrained structure and magnetic order, so another form may come lower under strain. Dipoles come from the stress less the perfect supercell's, averaged over the defect's own symmetry.", "known_error": "This kind missed its check against measurements. The main methods missed five measured migration volumes, all small, by 93% of their mean size on average. Only one was in a host with a gap, germanium, where r²SCAN has the right sign but over twice the size. No saddle's anisotropy was checked. A migration volume can depend on the supercell's size, mostly in oxides and Ge. In r²SCAN a larger supercell changed 13 of 77 migration volumes by over 10% and 0.5 Å³, with a median of 19% among those. Ten of them were among the 32 in oxides, and two among the five in Ge.", "definitions": "Strain and stress are positive in tension. The conventional cell's a lies along x and its b in the plane of x and y, and tensors are listed as xx, yy, zz, yz, xz and xy. The elastic dipole is minus the formation energy's slope in the strain, with the atoms' chemical potentials fixed. The relaxation volume is that energy's slope in the pressure, where 1 Å³ is 6.24 meV/GPa. It's the crystal's change of volume at a fixed number of sites. An atom's listed neighbours are only its nearest, and may leave out bonds that are over about a tenth longer. The barrier is the saddle's energy over the lowest form's, which needn't lie beside it, and leaves out the defect's formation. The migration dipole is the saddle's less the mean over the lowest form's orientations, and a positive migration volume means that pressure raises the barrier. Under biaxial strain the crystal is a film on the named plane with a free face, and under uniaxial stress a bar along the named direction with free sides, both by linear elasticity. Slopes are for the printed orientation under each equivalent plane or direction. The series takes at each sign the one that lowers the energy most, as if the defect could turn, and does so for the form and the saddle separately, so it gives the easiest copy of this hop, which needn't be enough for long-range travel. The barrier's slopes hold only while a strain splits the lowest form's orientations by less than kT.", "notes": ["Another saddle on the path lay within 0.15 eV of this one, and could become the highest under strain.", "Another form lay within 0.15 eV of the lowest, and could fall below it under strain.", "This charge needn't be the stable one at a given Fermi level.", "At a biaxial strain of +2% in r²SCAN, the saddle may have changed its form, as an atom moved 0.31 Å."], "host_crystal": {"space_group": "Ia-3", "a_b_c_Å": {"r²SCAN": [10.609, 10.609, 10.609], "HSE06": [10.587, 10.587, 10.587], "PBEsol": [10.544, 10.544, 10.544]}, "volume_per_atom_Å3": {"r²SCAN": 14.93, "HSE06": 14.83, "PBEsol": 14.65}, "bulk_modulus_GPa": {"r²SCAN": 149, "HSE06": 149, "PBEsol": 149}, "elastic_constants_in_r²SCAN_GPa": {"C11": 223, "C12": 112, "C44": 75}, "band_gap_eV": {"r²SCAN": 4.67, "HSE06": 5.69, "PBEsol": 4.12}, "gap_under_pressure_meV_per_GPa": {"r²SCAN": 27.2, "HSE06": 28.9, "PBEsol": 25.6}}, "lowest_form": {"charge": 0, "net_spin_μB": 0, "structure_in_r²SCAN": {"point_group_within_0.1_Å": "1", "in_words": "One Ge lies between the sites, with 2 O at 1.88 to 1.91 Å and 1 Y at 2.67 Å. One O has 1 Ge at 1.88 Å and 3 Y at 2.24 to 2.32 Å, and lies 0.75 Å from a site of O, which in the perfect crystal has 4 neighbours at a mean 2.28 Å. The host's other largest moves are Y by 0.43 Å, O by 0.34 Å, Y by 0.33 Å and O by 0.32 Å.", "nearest_atoms_Å": ["O -0.48 0.80 -0.06", "Ge 0.48 -0.80 0.06", "O -0.33 -1.60 1.59", "Y 1.33 2.02 0.47", "Y -2.16 -0.68 0.42", "Y -1.40 1.98 -1.84", "Y 1.46 -0.47 -2.47", "O 2.52 -2.04 -1.29"]}, "Bader_charges_and_volumes_in_r²SCAN": "Ge +0.06 e and 19.8 Å³; O -1.38 e and 13.5 Å³; the perfect host's O -1.47 e and 16.2 Å³; the perfect host's Y +2.21 e and 12.9 Å³", "elastic_dipole_eV": {"r²SCAN": [22.1, 14.4, 13.9, 3.4, -4.4, 0.2], "HSE06": [22.4, 14.4, 14.2, 3.6, -4.4, -0.1], "PBEsol": [21.1, 14.2, 13.6, 3.0, -4.3, 0.4]}, "relaxation_volume_Å3": {"r²SCAN": 18.1, "HSE06": 18.3, "PBEsol": 17.6}}, "saddle": {"charge": 0, "net_spin_μB": 0, "structure_in_r²SCAN": {"point_group_within_0.1_Å": "1", "in_words": "One Ge lies between the sites, with 2 O at 1.89 to 1.90 Å. One O lies between the sites, with 2 Y at 2.08 to 2.09 Å and 1 Y at 2.80 Å. A site of O, which in the perfect crystal has 4 neighbours at a mean 2.28 Å, is empty, with 4 Y at 2.33 to 2.45 Å from its middle. The host's other largest moves are O by 0.38 Å and Y by 0.34 Å.", "nearest_atoms_Å": ["O -1.25 -0.97 0.13", "Ge 1.30 1.23 -0.65", "O 0.32 2.37 -1.79", "O 2.40 2.33 0.45", "Y -0.99 -2.00 1.92", "Y -1.42 0.72 -1.10", "Y 1.40 -1.63 -0.83", "Y 1.49 0.79 2.10", "Y -3.66 -2.16 -0.67", "Y 1.46 4.12 -0.76", "O 3.19 -0.55 -2.11"]}, "Bader_charges_and_volumes_in_r²SCAN": "Ge +0.05 e and 20.0 Å³; O -1.43 e and 16.1 Å³", "elastic_dipole_eV": {"r²SCAN": [11.3, 25.9, 16.9, -2.2, -3.3, 0.3], "HSE06": [11.7, 26.5, 17.1, -1.9, -3.9, -0.1], "PBEsol": [10.8, 24.6, 16.6, -2.4, -2.9, 0.5]}, "relaxation_volume_Å3": {"r²SCAN": 19.4, "HSE06": 19.9, "PBEsol": 18.7}}, "hop": {"largest_moves_between_its_ends": "O by (1.9, 0.2, 0.2) Å and O by (0.7, 0.2, -0.5) Å", "barrier_eV": {"r²SCAN": 0.83, "HSE06": 0.85, "PBEsol": 0.84}, "migration_dipole_eV": {"r²SCAN": [-5.6, 9.1, 0.1, -2.2, -3.3, 0.3], "HSE06": [-5.2, 9.6, 0.1, -1.9, -3.9, -0.1], "PBEsol": [-5.5, 8.3, 0.3, -2.4, -2.9, 0.5]}, "migration_volume_Å3": {"r²SCAN": 1.3, "HSE06": 1.6, "PBEsol": 1.1}, "slopes_of_the_barrier": {"meV_per_%_of_biaxial_strain": {"(0 0 1)": {"r²SCAN": -35, "HSE06": -42, "PBEsol": -25}, "(0 1 0)": {"r²SCAN": 146, "HSE06": 145, "PBEsol": 137}, "(1 0 0)": {"r²SCAN": -148, "HSE06": -148, "PBEsol": -142}}, "meV_per_%_of_strain_under_uniaxial_stress": {"[1 1 0]": {"r²SCAN": -18, "HSE06": -16, "PBEsol": -16}, "[1 -1 0]": {"r²SCAN": -10, "HSE06": -18, "PBEsol": -4}, "[1 0 -1]": {"r²SCAN": 19, "HSE06": 12, "PBEsol": 20}, "[1 0 1]": {"r²SCAN": 99, "HSE06": 104, "PBEsol": 90}, "[0 1 -1]": {"r²SCAN": -86, "HSE06": -83, "PBEsol": -85}, "[0 1 1]": {"r²SCAN": -33, "HSE06": -36, "PBEsol": -29}}}, "classical_rates_with_an_assumed_prefactor_of_1e13_per_s": {"at_400_°C": {"log10_of_hops_per_s": {"r²SCAN": 6.8, "HSE06": 6.7, "PBEsol": 6.7}, "factor_at_1_GPa_of_pressure": {"r²SCAN": 0.87, "HSE06": 0.84, "PBEsol": 0.89}, "range_of_the_methods_in_decades": 0.1}}}, "agreement_of_the_methods": "Each of the defect's volumes and slopes has 3 methods. Of the 12 that aren't close to zero, they agree on every sign, and their range is a median 13% of the largest size.", "series_in_r²SCAN": {"hydrostatic_pressure": {"volume_change_%": [-1.5, 0.0, 1.5], "pressure_GPa": [2.31, 0.0, -2.16], "lowest_form": {"change_in_formation_energy_meV": [256, 0, -249], "mean_distance_from_Ge_to_its_2_nearest_O_Å": [1.888, 1.893, 1.898]}, "saddle": {"change_in_formation_energy_meV": [272, 0, -269], "mean_distance_from_Ge_to_its_2_nearest_O_Å": [1.887, 1.893, 1.898]}, "barrier_eV": [0.851, 0.835, 0.814]}, "biaxial_strain_on_(0 0 1)_unless_another_is_named": {"strain_%": [-2.0, -1.0, 0.0, 1.0, 2.0], "stress_GPa": [-4.7, -2.29, 0.0, 2.16, 4.2], "volume_change_per_unit_strain": 0.99, "lowest_form": {"plane": ["(1 0 0)", "(1 0 0)", null, "(0 0 1)", "(0 0 1)"], "change_in_formation_energy_meV": [114, 59, 0, -224, -447], "mean_distance_from_Ge_to_its_2_nearest_O_Å": [1.876, 1.884, 1.893, 1.896, 1.899]}, "saddle": {"plane": ["(0 1 0)", "(0 1 0)", null, "(1 0 0)", "(1 0 0)"], "change_in_formation_energy_meV": [41, 20, 0, -313, -626], "mean_distance_from_Ge_to_its_2_nearest_O_Å": [1.879, 1.886, 1.893, 1.895, 1.898]}, "barrier_eV": [0.761, 0.796, 0.835, 0.746, 0.656]}, "uniaxial_stress_along_[1 1 0]_unless_another_is_named": {"strain_%": [-1.0, 0.0, 1.0], "stress_GPa": [-1.81, 0.0, 1.76], "volume_change_per_unit_strain": 0.4, "lowest_form": {"direction": ["[0 1 -1]", null, "[1 0 -1]"], "change_in_formation_energy_meV": [-16, 0, -141], "mean_distance_from_Ge_to_its_2_nearest_O_Å": [1.886, 1.893, 1.895]}, "saddle": {"direction": ["[1 0 1]", null, "[0 1 -1]"], "change_in_formation_energy_meV": [-32, 0, -151], "mean_distance_from_Ge_to_its_2_nearest_O_Å": [1.885, 1.893, 1.893]}, "barrier_eV": [0.819, 0.835, 0.825]}}, "run_times": ["r²SCAN relaxation and search for lower states of the perfect supercell, in the DFT code (160 atoms): 117 s on 16 vCPUs (AMD EPYC).", "r²SCAN relaxation and search for lower states, in the DFT code (161 atoms): 936 s on 16 vCPUs (Intel Xeon).", "r²SCAN relaxations and searches for lower states under strain of the perfect supercell, in the DFT code, 7 runs (160 atoms): 205 to 550 s each on 16 vCPUs (AMD EPYC).", "r²SCAN relaxations and searches for lower states under strain, in the DFT code (161 atoms): 3,052 s on 16 vCPUs (AMD EPYC).", "r²SCAN saddle search and search for lower states, in the DFT code (161 atoms): 957 s on 16 vCPUs (AMD EPYC).", "r²SCAN saddle searches and searches for lower states under strain, in the DFT code (161 atoms): 2,881 s on 16 vCPUs (AMD EPYC).", "HSE06 relaxation and search for lower states of the perfect supercell, in the DFT code (160 atoms): 39 s on one H200.", "HSE06 relaxation and search for lower states, in the DFT code (161 atoms): 42 s on one H100.", "HSE06 saddle search and search for lower states, in the DFT code (161 atoms): 48 s on one H100.", "PBEsol relaxation and search for lower states of the perfect supercell, in the DFT code (160 atoms): 136 s on 8 vCPUs (AMD EPYC).", "PBEsol relaxation and search for lower states, in the DFT code (161 atoms): 187 s on 8 vCPUs (AMD EPYC).", "PBEsol saddle search and search for lower states, in the DFT code (161 atoms): 251 s on 8 vCPUs (Intel Xeon)."]}